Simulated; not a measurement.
{"formula": "LiAlSi", "space_group": "F-43m", "property": "dielectric response", "method": {"name": "r²SCAN perturbation theory, at 0 K", "program": "dft", "known_error": "In our tests against measurements, in r²SCAN, electronic permittivities of main-group and closed-shell compounds were typically 4% too high (65 crystals), and static ones under 20 were 4% off (85, mostly measured at room temperature)."}, "notes": ["In our tests on crystals that have gaps under 1.5 eV and no Pb or Bi, the electronic permittivity was up to 40% off.", "The indices and the reflectance, at normal incidence, hold well below the gap and above the vibrations, and the polarisability is by Clausius and Mossotti's relation.", "The listed frequencies are harmonic, at Γ and transverse, with each degenerate set given once. Stability away from Γ wasn't calculated.", "The static permittivity is for a cell that keeps its shape, so it leaves out any part from a piezoelectric strain."], "caution": "Some of these results are doubtful; see the notes after them.", "values": {"static_permittivity": 16.6, "electronic_permittivity": 13.3, "ionic_permittivity": 3.35, "refractive_index": 3.64, "principal_refractive_indices": [3.641, 3.641, 3.641], "birefringence": 0.0, "reflectance_below_the_gap": 0.324, "electronic_polarisability_Å3_per_formula_unit": 9.94, "static_permittivity_tensor": [[16.6, 0, 0], [0, 16.6, 0], [0, 0, 16.6]], "electronic_permittivity_tensor": [[13.3, 0, 0], [0, 13.3, 0], [0, 0, 13.3]], "born_charges_e": [{"site": "Li", "mean": 0.98}, {"site": "Al", "mean": 1.68}, {"site": "Si", "mean": -2.66}], "infrared_active_frequencies_cm-1": [355, 375], "permittivity_that_each_adds": [0.12, 3.24], "other_optical_frequencies_cm-1": [], "highest_polar_longitudinal_frequency_cm-1": 419}, "structure": {"cell": {"a": 5.918}, "sites": [["Li", "4a", 0, 0, 0], ["Al", "4b", 0.5, 0.5, 0.5], ["Si", "4c", 0.25, 0.25, 0.25]], "relaxed_in": "r²SCAN", "starting_structure": "a measured one from the Crystallography Open Database"}, "ground_state": {"method": "r²SCAN", "program": "dft", "energy_above_hull_meV_per_atom": 0, "magnetic_order": "none"}, "notes_on_the_results": {"notes": ["The k-mesh may be coarse for the vibrations. It wasn't refined further, since a small error in their forces would change the static permittivity by under 4%.", "Of the 3.35 that the ions add to the mean permittivity, 3.24 comes from the vibration at 375 cm⁻¹ (kinetic energy 54% Si, 31% Al and 15% Li). The lowest vibration that adds 0.1 or more is at 355 cm⁻¹ (74% Li and 25% Al), and adds 0.12. The polar vibrations' mean frequency, weighted by what each adds and taken over inverse squares, is 374 cm⁻¹.", "The lowest optical vibration's kinetic energy is 74% Li and 25% Al, and the highest one's 54% Si, 31% Al and 15% Li.", "The remaining notes are on the crystal's structure and ground state.", "In r²SCAN, a gap as narrow as this crystal's is often half the real one, or less."]}, "run_times": {"this_property": ["r²SCAN DFPT Γ-point phonons, permittivity and Born charges with their ground state (3 atoms, 7×7×7 k-mesh, 12×12×12 k-mesh for the density and further k-points of its own for the field's response): 17 s on 4 vCPUs (AMD EPYC)."]}}